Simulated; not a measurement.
{"formula": "La8CuSn2", "space_group": "C2/m", "property": "magnetic ground state among collinear orders", "method": {"name": "r²SCAN", "program": "dft", "known_error": "On metals with no moment on V to Ni or in an f shell in our tests, it told rightly whether a magnet has a net moment or is an antiferromagnet in 4 of 7, gave moments to 7 of 18 that have no magnetic order, and made weak magnets' moments several times too large. Its competing phases and elements may have used any of our builds. Put on one zero, their energies agreed within 0.13 meV per atom in nine of ten, but about one magnetic run in fifty ended in another state."}, "notes": ["The values leave out spin–orbit coupling."], "values": {"magnetic_order": "none", "kind_of_order_is_decided_in_this_method": true, "net_moment_μB_per_formula_unit": 0.0}, "structure": {"cell": {"a": 20.18, "b": 5.293, "c": 6.981, "beta": 107.91}, "sites": [["La", "4i", 0.0884, 0, 0.454], ["La", "4i", 0.1512, 0, 0.9875], ["La", "4i", 0.2821, 0, 0.7004], ["La", "4i", 0.4883, 0, 0.2088], ["Cu", "2a", 0, 0, 0], ["Sn", "4i", 0.3257, 0, 0.272]], "relaxed_in": "r²SCAN", "starting_structure": "a calculated one from the Alexandria database"}, "ground_state": {"method": "r²SCAN", "program": "dft", "energy_above_hull_meV_per_atom": 32}, "notes_on_the_results": {"notes": ["No lower state came from starting with parallel or opposed spins."]}}